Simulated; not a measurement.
{"formula": "Ag2MnV2Te6", "space_group": "C2/m", "property": "orbital make-up of the electronic states", "method": {"name": "r²SCAN+rVV10, with Löwdin's projections of the states", "program": "our DFT code", "known_error": "In our tests on 61 crystals, our DFT code and VASP agreed within 0.05 eV on a centre and 1 point on a share nine times in ten, but another choice of orbitals often changes a share by 10 to 60% of itself, and typically moves a centre by 0.1 eV, or by 0.3 for an early metal's d and 0.7 for a metal's p."}, "notes": ["Our DFT code projects the states on free atoms' orbitals, made orthogonal by Löwdin's method, and our own script averages over energy, so counts and shares are approximate.", "A shell's centre is the mean energy of the middle 80% of its filled states, over all its element's atoms, and its marks are the means around their 10% and 90% points. Its count includes its share of the bonds, so a formally empty shell has one too.", "Energies are from the Fermi level, and states are counted down to −12 eV, or −17 for V 3d, Te 5s and Te 5p. A shell may have gaps between its marks, so its centre is a mean and needn't be a level. Weight in a distant band can pull a mark far out, and the centre too.", "Densities of states are of both spins, and are converged to about 5%, except beside narrow peaks and in dips. Those at the Fermi level are averaged over about 0.1 eV, so beside a steep edge they take in its tail.", "The rest of the states lies in shells that aren't named, such as most elements' outer s, or in no orbital, as between the atoms. Most metals' empty p shells aren't projected on, so their neighbours' counts and shares take in part of that weight.", "These states are calculated without spin–orbit coupling, which would split Te 5p.", "The remaining notes are on the crystal's structure and ground state.", "r²SCAN+rVV10 can give a metal moments that are too large, or that the real one lacks, and can choose the wrong order."], "caution": "The crystal's structure or ground state is in some doubt; see the notes after the results.", "values": {"filled_shells": {"Ag 4d": {"electrons_per_atom": 9.9, "centre_eV": -4.22, "lower_mark_eV": -5.0, "upper_mark_eV": -2.7}, "Mn 3d": {"electrons_per_atom": 5.5, "centre_eV": -3.44, "lower_mark_eV": -4.6, "upper_mark_eV": -1.7}, "V 3d": {"electrons_per_atom": 3.8, "centre_eV": -1.38, "lower_mark_eV": -3.9, "upper_mark_eV": -0.4}, "Te 5s": {"electrons_per_atom": 1.8, "centre_eV": -11.28, "lower_mark_eV": -12.1, "upper_mark_eV": -8.5}, "Te 5p": {"electrons_per_atom": 4.6, "centre_eV": -2.88, "lower_mark_eV": -5.1, "upper_mark_eV": -0.9}}, "states_at_the_fermi_level_per_eV_per_atom": 0.33, "mean_states_per_eV_per_atom_in_ranges_from_the_fermi_level": {"−1.5 to 0 eV": 0.75, "−0.3 to 0 eV": 0.41, "0 to 0.3 eV": 0.37, "0 to 1.5 eV": 0.37}, "shares_at_the_fermi_level_percent": {"Te 5p": 48, "V 3d": 37, "Mn 3d": 5, "Ag 4d": 2, "Te 5s": 1, "the rest": 6}, "states_at_the_fermi_level_per_eV_per_atom_of_its_element": {"Ag 4d": 0.044, "Mn 3d": 0.17, "V 3d": 0.68, "Te 5s": 0.007, "Te 5p": 0.29}}, "structure": {"cell": {"a": 6.824, "b": 11.639, "c": 7.352, "beta": 105.77}, "sites": [["Ag", "4g", 0, 0.1777, 0], ["Mn", "2c", 0, 0, 0.5], ["V", "4h", 0, 0.3515, 0.5], ["Te", "4i", 0.2557, 0, 0.2613], ["Te", "8j", 0.2239, 0.1715, 0.7166]], "relaxed_in": "r²SCAN+rVV10", "starting_structure": "a calculated one from the Alexandria database"}, "ground_state": {"method": "r²SCAN+rVV10", "program": "our DFT code", "energy_above_hull_meV_per_atom": 104, "magnetic_order": "ferromagnetic", "kind_of_order_is_decided_in_this_method": false}, "notes_on_the_results": {"notes": ["Within 1.5 eV of the Fermi level the density of states, per eV and atom and averaged over about 0.1 eV, is highest (1.04) at −0.55 eV. Within 1.5 eV of the Fermi level it is lowest (0.13) at +1.00 eV.", "The remaining notes are on the crystal's structure and ground state.", "The magnetic order is undecided, since the lowest states are too close to rank with confidence."]}, "run_times": {"this_property": ["Our DFT code, r²SCAN+rVV10 single point with density of states (11 atoms, 180 k-points, 1,440-point k-mesh for the density of states, spin-polarised): 3.3 min on 16 vCPUs (Intel Xeon)."]}}